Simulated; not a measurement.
{"formula": "Ag3PO4", "space_group": "P-43n", "property": "electric field gradients and quadrupole couplings", "method": {"name": "r²SCAN", "program": "dft", "known_error": "In our tests on 74 crystals, 83 quadrupole couplings of various elements lay typically 10% from the measured ones, and within 25% four times in five, though small ones can be far off."}, "notes": ["The gradients are for atoms at rest. Vzz is the tensor's principal value of largest size. A coupling is the size of eQVzz/h, for the isotope's tabulated quadrupole moment Q (Stone, IAEA, INDC(NDS)-0833, 2021).", "The remaining notes are on the crystal's structure and ground state.", "A real form can lie above another if it is made at high pressure or temperature. DFT can also misrank two forms, as r²SCAN puts rutile above anatase, and hcp Co above bcc.", "r²SCAN puts Cu's and Ag's filled d levels too high, so such a compound's gap is typically 0.8 to 1.5 eV too narrow, and can close."], "caution": "The crystal's structure or ground state is in some doubt; see the notes after the results.", "structure": {"cell": {"a": 6.019}, "sites": [["Ag", "6c", 0.25, 0.5, 0], ["P", "2a", 0, 0, 0], ["O", "8e", 0.1488, 0.1488, 0.1488]], "relaxed_in": "r²SCAN", "starting_structure": "a measured one from the Crystallography Open Database"}, "values": {"sites": {"Ag": {"Vzz_1e21_V_per_m2": 14.2, "asymmetry": 0.0}, "P": {"Vzz_1e21_V_per_m2": 0.0}, "O": {"Vzz_1e21_V_per_m2": 8.07, "asymmetry": 0.0, "Vzz_axis": "along ⟨111⟩ (towards a neighbouring P)", "isotope": "17O", "quadrupole_coupling_size_MHz": 4.99, "highest_NQR_line_MHz": 1.5}}}, "ground_state": {"method": "r²SCAN", "program": "dft", "energy_above_hull_meV_per_atom": 12, "magnetic_order": "none"}, "notes_on_the_results": {"notes": ["By Löwdin's projections, O's p orbital along the axis of Vzz holds 1.57 electrons, and the two across it 1.78 each on average. These counts move charge from anions to cations, so they compare only between sites with like neighbours, and to about 0.03 electron. They can explain a change of tens of percent in a gradient, but no smaller one.", "The remaining notes are on the crystal's structure and ground state.", "The crystal lies 12 meV per atom above another structure of this formula, one built by analogy with a form of Ag₃VO₄, in space group C2/c."]}, "run_times": {"this_property": ["r²SCAN single point with electric field gradients (16 atoms, 256 k-points): 7 s on 4 vCPUs (AMD EPYC).", "r²SCAN single point (16 atoms, 256 k-points): 10 s on 4 vCPUs (AMD EPYC).", "Together these used 68 vCPU-seconds."]}}